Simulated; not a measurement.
{"subject": "A step of wet etching: the In–P bond of InCl₂(H₂O)–PH₂, attacked in water by H₃O⁺ (hydrolysis), with 3 further water molecules", "context": "The cluster is a free molecule that stands for one site of InP, with no lattice to hold it. A metal starts with at most four neighbours here, fewer than it has in many solids, and so may react far more easily than its film. Its levels include its uptake of water, which is taken to be fast, so they aren't like for like with a nonmetal's. It can take up only the case's own few waters, which it shares with any second metal, so it may still have too few. The etchant is met in acid baths. Clusters and etchants are crossed systematically, so this needn't be a workable etch, and one step's rate isn't a film's etch rate.", "cluster_smiles": "[OH2]->[In:1]([Cl])([Cl])[PH2:2]", "etchant_smiles": "[OH3+:3]", "numbered_atoms": "1 is the centre, 2 leaves it, and 3 or an atom like it attacks. Protons on N, O, S and halogens are free to move, so the names are of the starting forms.", "total_charge": 1, "method": {"search": "A learned potential (OrbMol-v2), with a correction for the solvent that we fitted to DFT, searched at random for the complexes, intermediates and saddles, with protons passing directly or by way of the other molecules. It kept only paths on which the named etchant breaks the named bond, though a water may bind the centre too, and which leave the cluster's other bonds whole. So an attack by another of the molecules, on another bond or on a capping group may be faster. Most of that search ran on a quicker network that we taught to copy the potential, which then refined the lowest. A second search tried more of the waters on each metal, and other ways of sharing them and their protons, at the minima and saddles of the likelier paths, and a third did so again at those that then seemed to decide the barrier. DFT converged those that seemed clearly lower, and ωB97M-V chose among them. B3LYP-D4 binds each of a metal's ligands about 10 kJ/mol more weakly than ωB97M-V. That, and its liking for H₃O⁺, were then allowed for in choosing those forms, the paths and the side wells. All structures are closed shells, so no path by way of radicals, or of the solid's own electrons and holes, was searched.", "structures_and_vibrations": "B3LYP-D4 in PySCF, in a C-PCM continuum of water with SMD's radii (but at least 2 Å for metals), then converged the lowest candidates, followed each saddle downhill to both its ends by relaxations in short steps, and gave the vibrations, by differences of its forces. Its basis is def2-SVP on H to F, and def2-TZVP on heavier atoms without the main groups' f functions, with diffuse functions on N, chalcogens and halogens. Every structure, vibration and energy here is from DFT or beyond. ", "energies": "Final energies are single points by PySCF, in the def2-TZVPD basis with density fitting, in SMD's continuum of water at 25 °C, with SMD18's radii for Br and I and at least 2 Å for each metal. Elements past Kr have def2's scalar-relativistic core potentials, and there is no other relativity, no spin–orbit coupling and no counterpoise correction. The second continuum is C-PCM, with 1.2 times the van der Waals radii (1.32 Å for H, and at least 2.4 Å for metals) and no surface tensions. The values in a vacuum are on the same structures. There most ions with two or more negative charges don't bind their last electrons, which only the basis holds in. CCSD(T) is a composite estimate of its basis limit in a vacuum, with ωB97M-V's solvation energy added: Hartree–Fock in quadruple zeta, MP2's correlation extrapolated from triple and quadruple zeta (both by PySCF), and Psi4's DLPNO-CCSD(T) less its local MP2 in triple zeta, with its normal cut-offs, but for a tight one on pairs and looser ones on triples. The bases are jun-cc-pV(n+d)Z for H, B to F and Al to Cl, cc-pwCVnZ for the d block, and aug-cc-pwCVnZ less its highest diffuse shell for the heavier p block, with core potentials from Cu on. The d block's outer cores and the heavier p block's d shells are correlated, and other cores are frozen. On 14 small reactions of ours, the local approximation was 0.014 eV (0.6% of their mean size) from canonical CCSD(T) on average, and at most 0.04 eV (3%), and bound every complex a little too weakly.", "charges_and_bond_orders": "Charges, Wiberg's bond orders (both in intrinsic atomic orbitals) and frontier levels are ωB97M-V's in SMD. Atoms are numbered by their lines in that point's own structure, and angles are in degrees.", "free_energies": "A free energy adds to each method's energy the zero-point and thermal terms of a rigid rotor and harmonic oscillator, with Grimme's free-rotor entropy for soft modes, at 1 mol/L. Each state is the lowest arrangement that was found for it, with no symmetry number or entropy of conformers, so values are for one bond. Changes of conformer and of hydrogen bonds, the moves of protons away from an intermediate's centre or within the reactants' and products' complexes, and a metal's uptake of water are all taken to be fast.", "barriers_and_rates": "The barrier is the largest rise in free energy along the path, from the separate reactants, their complex, or any intermediate that is reached before that rise's top. B3LYP-D4, with estimated thermal terms, judges which minima off the path are so reached. But where such a minimum seemed deep enough to raise the barrier, and its way in lay within about 30 kJ/mol of that top, ωB97M-V at 25 °C settles it for all methods. Every method's barrier is along the path that is lowest by ωB97M-V, which needn't be its own lowest. Rates are Eyring's, with no tunnelling or recrossing. The continuum is that of pure water at 25 °C at every temperature, which is a rough stand-in for a hot or concentrated bath, and its own entropy is counted in the energy. Bringing molecules together costs a gas's entropy here, so a barrier from the separate reactants probably grows too fast with temperature, by roughly 15 kJ/mol in 100 K, and these rates give no reliable activation energy."}, "known_errors": "These calculations missed their check against measurements, in every method. On 31 measured rates of molecules in water, ωB97M-V's barriers are 13 kJ/mol (17%) off on average, which is over a hundredfold in rate. It orders 49 of 53 clearly different pairs of molecules' rates rightly, but its differences are about as far off as the measured ones are large. Against 19 etch rates of Si, Ge and their compounds, each taken as one site's barrier, it's 27 kJ/mol (30%) off, and orders only 16 of 21 clear pairs rightly, so it doesn't predict selectivities. Its 22 activation energies are 30 kJ/mol (51%) too low on average. No molecule tested an oxidation, fluoride's attack on Si, or any bond of Si or Ge but Si–O, and nothing tested HfO₂, ZrO₂, a low-k film or any III–V compound but AlN. For metals, ωB97M-V's barriers are 15 kJ/mol (29%) too low on average for eight exchanges on dissolved Al and Ga. Against nine etch rates of metals' oxides they are 44 (54%) too low, and order only 8 of 14 clear pairs rightly. Water's own path also runs in such a bath, so a barrier above water's doesn't mean that this etchant slows the step. In our own tests, three new searches in place of the one, with an earlier and less thorough way of following them up, moved 102 barriers by 4 kJ/mol (6%) on average, 13 of them by over 10, and by at most 26. Converging and vibrating the structures again in a triple-zeta basis on every atom moved 21 smaller cases' barriers by 1.2 kJ/mol (1.4%) on average, and by at most 4. The forces leave out the grid's response. Adding it, on a finer grid, moved 34 structures' free energies by 0.3 kJ/mol on average (0.4% of a typical barrier), and by at most 3.", "separate_reactants": {"about": "The zero of every level is the cluster alone at 1 mol/L, and the etchant together with its waters at 1 mol/L, each in the continuum. Its metal has taken up no more water there, so the other levels include any that it then binds.", "cluster": {"centre": "In2", "centre's_charge": 1.11, "centre's_neighbours": [{"atoms": "In2–P3", "group": "PH₂, which leaves", "length_ang": 2.5, "bond_order": 0.93, "charge": -0.23}, {"atoms": "In2–O1", "group": "OH₂", "length_ang": 2.284, "bond_order": 0.26, "charge": -0.72, "hydrogen_bonds_accepted": 0, "angle_from_the_leaving_atom": 105}, {"atoms": "In2–Cl4", "group": "Cl", "length_ang": 2.434, "bond_order": 0.69, "charge": -0.54, "hydrogen_bonds_accepted": 0, "angle_from_the_leaving_atom": 123}, {"atoms": "In2–Cl5", "group": "Cl", "length_ang": 2.432, "bond_order": 0.68, "charge": -0.54, "hydrogen_bonds_accepted": 0, "angle_from_the_leaving_atom": 124}], "highest_filled_eV": -9.308, "lowest_empty_eV": 0.065}, "etchant_with_its_waters": {"molecules": "H₃O⁺ + 3 H₂O", "highest_filled_eV": -12.24, "imaginary_modes_counted_as_real_per_cm": ["30i"]}}, "mechanism": "hydrolysis, in which the metal's uptake of water isn't counted as a step of its own", "lowest_path_found": [{"point": "the reactants' complex", "molecules": "InH₄POCl₂ + H₃O⁺ + 3 H₂O", "free_energy_at_25_C_kJ_per_mol": {"ωB97M-V": 26.2, "PBE0-D3(BJ)": 20.1, "r²SCAN-D4": 20.9, "LC-ωPBE-D3(BJ)": 28.1, "ωB97M-V in C-PCM": 30.6}, "energy_without_thermal_terms_by_ωB97M-V_kJ_per_mol": -42.7, "centre": "In2", "centre's_charge": 1.1, "centre's_neighbours": [{"atoms": "In2–P5", "group": "PH₂, which leaves", "length_ang": 2.501, "bond_order": 0.95, "charge": -0.21}, {"atoms": "In2–O1", "group": "OH₂", "length_ang": 2.235, "bond_order": 0.31, "charge": -0.74, "hydrogen_bonds_accepted": 0, "angle_from_the_leaving_atom": 108}, {"atoms": "In2–Cl3", "group": "Cl", "length_ang": 2.453, "bond_order": 0.67, "charge": -0.53, "hydrogen_bonds_accepted": 1, "angle_from_the_leaving_atom": 121}, {"atoms": "In2–Cl4", "group": "Cl", "length_ang": 2.466, "bond_order": 0.63, "charge": -0.52, "hydrogen_bonds_accepted": 1, "angle_from_the_leaving_atom": 123}], "imaginary_modes_counted_as_real_per_cm": ["10i"]}, {"point": "saddle 1", "what": "Between the two ends of its descents, H18 moves from O6 to O9 and H21 moves from O9 to P5.", "unstable_mode_per_cm": "1113i", "that_mode_mostly_changes": ["O9–H21", "P5–H21"], "free_energy_at_25_C_kJ_per_mol": {"ωB97M-V": 67.0, "PBE0-D3(BJ)": 57.7, "r²SCAN-D4": 51.9, "LC-ωPBE-D3(BJ)": 53.9, "ωB97M-V in C-PCM": 59.7}, "energy_without_thermal_terms_by_ωB97M-V_kJ_per_mol": 7.9, "centre": "In2", "centre's_charge": 1.16, "centre's_neighbours": [{"atoms": "In2–P5", "group": "PH₃, which leaves", "length_ang": 2.528, "bond_order": 0.75, "charge": -0.01}, {"atoms": "In2–O1", "group": "OH₂", "length_ang": 2.31, "bond_order": 0.26, "charge": -0.74, "hydrogen_bonds_accepted": 0, "angle_from_the_leaving_atom": 92}, {"atoms": "In2–Cl3", "group": "Cl", "length_ang": 2.414, "bond_order": 0.72, "charge": -0.52, "hydrogen_bonds_accepted": 0, "angle_from_the_leaving_atom": 127}, {"atoms": "In2–Cl4", "group": "Cl", "length_ang": 2.442, "bond_order": 0.66, "charge": -0.51, "hydrogen_bonds_accepted": 1, "angle_from_the_leaving_atom": 121}, {"atoms": "In2–O7", "group": "OH₂", "length_ang": 2.397, "bond_order": 0.21, "charge": -0.73, "hydrogen_bonds_accepted": 0, "angle_from_the_leaving_atom": 92}], "other_changing_bonds": [{"atoms": "P5–H21", "length_ang": 1.65, "bond_order": 0.58}, {"atoms": "O9–H21", "length_ang": 1.295, "bond_order": 0.34}]}, {"point": "intermediate 1", "what": "an intermediate with the bond whole, and no new group other than water on the metal", "molecules": "InH₉PO₃Cl₂⁺ + 2 H₂O", "free_energy_at_25_C_kJ_per_mol": {"ωB97M-V": 2.4, "PBE0-D3(BJ)": 16.5, "r²SCAN-D4": 3.2, "LC-ωPBE-D3(BJ)": -4.4, "ωB97M-V in C-PCM": -9.4}, "energy_without_thermal_terms_by_ωB97M-V_kJ_per_mol": -68.9, "centre": "In2", "centre's_charge": 1.23, "centre's_neighbours": [{"atoms": "In2–P5", "group": "PH₃, which leaves", "length_ang": 2.673, "bond_order": 0.52, "charge": 0.23}, {"atoms": "In2–O1", "group": "OH₂", "length_ang": 2.268, "bond_order": 0.28, "charge": -0.73, "hydrogen_bonds_accepted": 0, "angle_from_the_leaving_atom": 169}, {"atoms": "In2–Cl3", "group": "Cl", "length_ang": 2.47, "bond_order": 0.64, "charge": -0.56, "hydrogen_bonds_accepted": 0, "angle_from_the_leaving_atom": 96}, {"atoms": "In2–Cl4", "group": "Cl", "length_ang": 2.472, "bond_order": 0.64, "charge": -0.56, "hydrogen_bonds_accepted": 0, "angle_from_the_leaving_atom": 95}, {"atoms": "In2–O7", "group": "OH₂", "length_ang": 2.3, "bond_order": 0.26, "charge": -0.74, "hydrogen_bonds_accepted": 0, "angle_from_the_leaving_atom": 90}, {"atoms": "In2–O9", "group": "OH₂", "length_ang": 2.268, "bond_order": 0.28, "charge": -0.74, "hydrogen_bonds_accepted": 0, "angle_from_the_leaving_atom": 87}], "imaginary_modes_counted_as_real_per_cm": ["34i"]}, {"point": "saddle 2", "what": "Between the two ends of its descents, In2–P5 breaks.", "unstable_mode_per_cm": "46i", "that_mode_mostly_changes": ["In2–P5"], "free_energy_at_25_C_kJ_per_mol": {"ωB97M-V": 15.4, "PBE0-D3(BJ)": 34.9, "r²SCAN-D4": 22.2, "LC-ωPBE-D3(BJ)": 15.7, "ωB97M-V in C-PCM": 15.3}, "energy_without_thermal_terms_by_ωB97M-V_kJ_per_mol": -47.7, "centre": "In2", "centre's_charge": 1.34, "centre's_neighbours": [{"atoms": "In2–P5", "group": "PH₃, which leaves", "length_ang": 3.817, "bond_order": 0.09, "charge": 0.06}, {"atoms": "In2–O1", "group": "OH₂", "length_ang": 2.257, "bond_order": 0.29, "charge": -0.73, "hydrogen_bonds_accepted": 0, "angle_from_the_leaving_atom": 76}, {"atoms": "In2–Cl3", "group": "Cl", "length_ang": 2.395, "bond_order": 0.74, "charge": -0.5, "hydrogen_bonds_accepted": 0, "angle_from_the_leaving_atom": 171}, {"atoms": "In2–Cl4", "group": "Cl", "length_ang": 2.409, "bond_order": 0.72, "charge": -0.51, "hydrogen_bonds_accepted": 0, "angle_from_the_leaving_atom": 72}, {"atoms": "In2–O8", "group": "OH₂", "length_ang": 2.256, "bond_order": 0.29, "charge": -0.73, "hydrogen_bonds_accepted": 0, "angle_from_the_leaving_atom": 88}, {"atoms": "In2–O9", "group": "OH₂", "length_ang": 2.177, "bond_order": 0.35, "charge": -0.73, "hydrogen_bonds_accepted": 0, "angle_from_the_leaving_atom": 69}], "other_imaginary_modes_counted_as_real_per_cm": ["16i"]}, {"point": "the products' complex", "molecules": "InH₈O₄Cl₂⁺ + H₃P + H₂O", "free_energy_at_25_C_kJ_per_mol": {"ωB97M-V": 3.9, "PBE0-D3(BJ)": 28.0, "r²SCAN-D4": 9.7, "LC-ωPBE-D3(BJ)": 5.6, "ωB97M-V in C-PCM": -1.4}, "energy_without_thermal_terms_by_ωB97M-V_kJ_per_mol": -61.7, "centre": "In2", "centre's_charge": 1.35, "centre's_neighbours": [{"atoms": "In2–P5", "group": "PH₃, which leaves", "length_ang": 4.396, "bond_order": 0, "charge": 0.07}, {"atoms": "In2–O1", "group": "OH₂", "length_ang": 2.254, "bond_order": 0.29, "charge": -0.72, "hydrogen_bonds_accepted": 0}, {"atoms": "In2–Cl3", "group": "Cl", "length_ang": 2.438, "bond_order": 0.68, "charge": -0.54, "hydrogen_bonds_accepted": 0}, {"atoms": "In2–Cl4", "group": "Cl", "length_ang": 2.444, "bond_order": 0.68, "charge": -0.54, "hydrogen_bonds_accepted": 0}, {"atoms": "In2–O6", "group": "OH₂", "length_ang": 2.289, "bond_order": 0.25, "charge": -0.72, "hydrogen_bonds_accepted": 0}, {"atoms": "In2–O7", "group": "OH₂", "length_ang": 2.258, "bond_order": 0.28, "charge": -0.71, "hydrogen_bonds_accepted": 0}, {"atoms": "In2–O8", "group": "OH₂", "length_ang": 2.266, "bond_order": 0.28, "charge": -0.73, "hydrogen_bonds_accepted": 0}]}], "barrier": {"at_25_C_kJ_per_mol": {"ωB97M-V": 67.0, "PBE0-D3(BJ)": 57.7, "r²SCAN-D4": 51.9, "LC-ωPBE-D3(BJ)": 53.9, "ωB97M-V in C-PCM": 59.7}, "range_over_the_methods_kJ_per_mol": 15.1, "that_range_as_percent_of_ωB97M-V's_barrier": 23, "by_ωB97M-V_it_runs": "from the separate reactants to saddle 1", "its_parts_by_ωB97M-V_kJ_per_mol": {"energy_in_a_vacuum": -29.9, "the_continuum": 37.8, "zero_point_energy": 0.1, "thermal_enthalpy": -3.5, "minus_T_times_entropy": 62.6}, "the_same_rise_by_the_structures'_B3LYP-D4_kJ_per_mol": 60.5}, "rates": [{"celsius": 25, "barrier_by_ωB97M-V_kJ_per_mol": 67.0, "log10_of_the_rate_per_second_with_1_mol_per_L_of_etchant": {"ωB97M-V": 1.1, "PBE0-D3(BJ)": 2.7, "r²SCAN-D4": 3.7, "LC-ωPBE-D3(BJ)": 3.4, "ωB97M-V in C-PCM": 2.3}}, {"celsius": 80, "barrier_by_ωB97M-V_kJ_per_mol": 78.0, "log10_of_the_rate_per_second_with_1_mol_per_L_of_etchant": {"ωB97M-V": 1.3, "PBE0-D3(BJ)": 2.7, "r²SCAN-D4": 3.6, "LC-ωPBE-D3(BJ)": 3.3, "ωB97M-V in C-PCM": 2.4}}, {"celsius": 160, "barrier_by_ωB97M-V_kJ_per_mol": 93.7, "log10_of_the_rate_per_second_with_1_mol_per_L_of_etchant": {"ωB97M-V": 1.7, "PBE0-D3(BJ)": 2.8, "r²SCAN-D4": 3.5, "LC-ωPBE-D3(BJ)": 3.2, "ωB97M-V in C-PCM": 2.5}}], "net_reaction": {"about": "That bond's reaction with the neutral reagent, between separate molecules in the continuum with no explicit water, each at 1 mol/L but for water, which is pure. Against eight measured equilibria, ωB97M-V's net reactions are 28 kJ/mol (109%) too favourable for the four in which HF replaces a borate's OH, and 6 (47%) off on average for the rest.", "smiles": "O + [OH2]->[In]([PH2])([Cl])[Cl] >> P + [OH][In](<-[OH2])([Cl])[Cl]", "free_energy_at_25_C_kJ_per_mol": {"ωB97M-V": 31.1, "PBE0-D3(BJ)": 42.5, "r²SCAN-D4": 32.6, "LC-ωPBE-D3(BJ)": 28.6, "CCSD(T)": 29.8, "ωB97M-V in C-PCM": 34.1}, "energy_without_thermal_terms_by_ωB97M-V_kJ_per_mol": 47.7}, "starts_in_the_search": 10573, "series": ["InCl₂(H₂O) bound to an element of group V, in which what changes is the group that leaves", "InCl₂(H₂O)–PH₂ with each etchant"], "structures_ang": {"the separate cluster": ["O -1.457 1.219 0.413", "In -0.078 -0.555 0.003", "P 2.156 0.456 -0.484", "Cl -1.442 -1.635 -1.698", "Cl -0.651 -1.696 2.074", "H -1.400 1.918 -0.262", "H -2.404 1.009 0.494", "H 2.559 -0.665 -1.261", "H 2.718 -0.049 0.721"], "the reactants' complex": ["O -0.517 -0.358 -1.490", "In -2.020 0.618 -0.155", "Cl -0.803 2.676 0.394", "Cl -1.669 -0.735 1.877", "P -4.205 0.696 -1.370", "O 2.345 -0.397 0.457", "O 0.783 -2.397 -0.224", "O 1.638 1.322 -1.385", "O 1.275 0.414 2.616", "H -0.130 -1.182 -1.099", "H 0.261 0.233 -1.645", "H -4.858 1.332 -0.277", "H -4.554 -0.616 -0.943", "H 2.152 0.294 -0.258", "H 1.940 -0.038 1.343", "H 1.809 -1.218 0.211", "H 1.168 -3.150 -0.702", "H 0.292 -2.778 0.523", "H 1.240 2.118 -0.987", "H 2.255 1.632 -2.068", "H 0.336 0.152 2.512", "H 1.261 1.384 2.670"], "saddle 1": ["O -0.467 -0.459 2.024", "In 1.568 -0.342 0.937", "Cl 2.682 -0.375 3.079", "Cl 1.321 -2.590 0.018", "P 0.864 1.687 -0.397", "O -2.476 -0.331 0.242", "O 3.758 -0.351 -0.038", "O -1.290 -1.677 -1.751", "O -2.032 2.186 -0.370", "H -0.582 -1.236 2.594", "H -1.251 -0.449 1.406", "H 1.673 2.739 0.072", "H 1.405 1.477 -1.680", "H -3.348 -0.681 0.482", "H -2.143 -0.883 -0.518", "H 3.728 -0.346 -1.010", "H 4.275 0.438 0.201", "H -2.340 1.248 -0.167", "H -0.499 -2.045 -1.312", "H -1.750 -2.447 -2.121", "H -0.747 2.040 -0.427", "H -2.350 2.396 -1.266"], "intermediate 1": ["O 0.277 -0.203 2.423", "In 0.333 1.148 0.602", "Cl 2.260 2.393 1.517", "Cl -1.536 2.544 1.419", "P 0.412 2.288 -1.814", "O 0.396 -1.735 -2.015", "O 1.837 -0.436 -0.119", "O -1.922 -1.709 1.984", "O -1.163 -0.322 -0.262", "H 0.271 0.267 3.273", "H -0.526 -0.787 2.419", "H 1.461 1.896 -2.667", "H 0.548 3.688 -1.802", "H 0.427 -1.439 -2.939", "H 0.388 -2.705 -2.053", "H -1.539 -0.907 0.439", "H 2.681 -0.064 -0.422", "H 1.474 -0.960 -0.877", "H -1.858 -2.676 2.043", "H -2.759 -1.475 2.418", "H -0.718 2.108 -2.633", "H -0.745 -0.914 -0.933"], "saddle 2": ["O 0.150 -2.535 0.372", "In 1.628 -0.830 0.333", "Cl 3.093 -1.653 2.040", "Cl 2.299 -1.424 -1.903", "P -1.138 0.305 -2.039", "O 0.370 2.783 0.528", "O -2.119 -1.293 1.127", "O 2.533 1.225 0.127", "O 0.074 0.249 1.409", "H 0.092 -3.037 -0.459", "H -0.774 -2.237 0.589", "H -1.124 0.422 -3.454", "H -1.517 -1.063 -2.035", "H 3.037 1.376 -0.691", "H -0.156 3.068 -0.237", "H 0.394 3.542 1.133", "H -2.599 -1.588 1.919", "H -2.801 -1.083 0.468", "H -2.464 0.794 -1.888", "H 1.851 1.945 0.181", "H -0.825 -0.167 1.339", "H -0.002 1.202 1.140"], "the products' complex": ["O 1.107 -2.140 -0.769", "In 0.030 -0.364 0.109", "Cl -2.137 -0.982 -0.821", "Cl -0.060 -1.362 2.338", "P -2.920 1.141 3.000", "O 2.123 0.392 0.647", "O -0.662 1.710 0.673", "O 0.669 0.695 -1.790", "O 1.389 -1.391 -3.358", "H 1.290 -2.015 -1.737", "H 1.967 -2.312 -0.350", "H -2.435 0.852 4.299", "H -3.597 -0.089 2.811", "H 0.909 0.052 -2.507", "H 2.443 1.090 0.050", "H 2.223 0.747 1.546", "H 0.057 2.264 1.025", "H -4.054 1.880 3.420", "H 0.764 -1.757 -4.006", "H -1.357 1.691 1.378", "H -0.003 1.291 -2.161", "H 2.254 -1.392 -3.799"]}, "run_times": ["search by a learned potential (OrbMol-v2) plus a model of solvation, 5 runs (13 to 22 atoms): 116 to 1,448 s each on 16 vCPUs (AMD EPYC, Intel Xeon).", "convergence of saddles, with the descents to their ends, by B3LYP-D4 in C-PCM water, in PySCF, 3 runs (22 atoms): 584 to 687 s each on 8 vCPUs (AMD EPYC, Intel Xeon).", "relaxation of the lowest candidates by B3LYP-D4 in C-PCM water, in PySCF, 3 runs (22 atoms): 379 to 397 s each on 8 vCPUs (AMD EPYC).", "vibrations by B3LYP-D4 in C-PCM water, in PySCF, 6 runs (22 atoms): 526 to 609 s each on 16 vCPUs (AMD EPYC).", "def2-TZVPD single points in PySCF, in four functionals in SMD water, and in ωB97M-V also in C-PCM and a vacuum, 11 runs (3 to 22 atoms): 18 to 1,209 s each on 4 vCPUs (AMD EPYC, Intel Xeon).", "search by a learned potential (OrbMol-v2) plus a model of solvation, 4 runs (3 to 9 atoms): 10 to 198 s each on 4 vCPUs (AMD EPYC).", "relaxation of the lowest candidates by B3LYP-D4 in C-PCM water, in PySCF, 5 runs (3 to 13 atoms): 14 to 133 s each on 4 vCPUs (AMD EPYC, Intel Xeon).", "vibrations by B3LYP-D4 in C-PCM water, in PySCF, 5 runs (3 to 13 atoms): 7 to 212 s each on 4 vCPUs (AMD EPYC, Intel Xeon)."]}